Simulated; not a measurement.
{"formula": "CaVBr4", "space_group": "C2/m", "property": "orbital make-up of the electronic states", "method": {"name": "r²SCAN+U+rVV10 (U = 1 eV on V), with Löwdin's projections of the states", "program": "our DFT code", "known_error": "In our tests on eleven compounds of Cr to Ni, VASP's U, which acts on other orbitals than our DFT code's, gave the d states 1 to 9 points more of the valence edge, in one made the lowest empty state another band's, and moved the d states' centre up by up to 0.4 eV and the anion's p down by up to 0.6 in the five where those were compared, while another choice of orbitals often changes a share by 10 to 60% of itself."}, "notes": ["Our DFT code projects the states on free atoms' orbitals, made orthogonal by Löwdin's method, and our own script averages over energy, so counts and shares are approximate.", "A shell's centre is the mean energy of the middle 80% of its filled states, over all its element's atoms, and its marks are the means around their 10% and 90% points. Its count includes its share of the bonds, so a formally empty shell has one too.", "Energies are from the valence-band top, and states are counted down to −17 eV. A shell may have gaps between its marks, so its centre is a mean and needn't be a level. Weight in a distant band can pull a mark far out, and the centre too.", "The U lowers the filled states of the shell that it acts on and raises the empty ones, so these figures depend on its size.", "The shares of the highest filled and the lowest empty state are means over any states that are degenerate with them. Those within 0.3 eV can differ, since a flatter band nearby can outweigh that state.", "The rest of the states lies in shells that aren't named, such as most elements' outer s, or in no orbital, as between the atoms. Most metals' empty p shells aren't projected on, so their neighbours' counts and shares take in part of that weight.", "The empty d shell of Ca is projected on for the shares, and not for the counts.", "The d shell of Ca is wide enough to take in part of the neighbours' states, so its weight in the filled states can be too high.", "These states are calculated without spin–orbit coupling, which would split Br 4p.", "The remaining notes are on the crystal's structure and ground state.", "In our tests on five chlorides and bromides, the gap in r²SCAN with a U was up to 1.5 eV too narrow.", "r²SCAN+U+rVV10 can choose the wrong magnetic order, or give one to a crystal that really has none."], "caution": "The crystal's structure or ground state is in some doubt; see the notes after the results.", "structure": {"cell": {"a": 14.314, "b": 3.99, "c": 6.933, "beta": 119.06}, "sites": [["Ca", "2a", 0, 0, 0], ["V", "2d", 0, 0.5, 0.5], ["Br", "4i", 0.1204, 0, 0.4749], ["Br", "4i", 0.3755, 0, 0.0638]], "relaxed_in": "r²SCAN+U+rVV10 (U = 1 eV on V)", "starting_structure": "a calculated one from the Alexandria database"}, "values": {"filled_shells": {"V 3d": {"electrons_per_atom": 3.6, "centre_eV": -0.84, "lower_mark_eV": -3.4, "upper_mark_eV": -0.1}, "Br 4p": {"electrons_per_atom": 5.6, "centre_eV": -2.92, "lower_mark_eV": -4.1, "upper_mark_eV": -2.0}}, "shares_within_0.3_eV_of_the_valence_band_top_percent": {"V 3d": 86, "Br 4p": 12, "Ca 3d": 1, "the rest": 1}, "shares_within_0.3_eV_of_the_conduction_band_bottom_percent": {"V 3d": 80, "Br 4p": 13, "Ca 3d": 2, "the rest": 5}, "shares_of_the_highest_filled_state_percent": {"V 3d": 82, "Br 4p": 16, "the rest": 1}, "shares_of_the_lowest_empty_state_percent": {"V 3d": 79, "Br 4p": 11, "Ca 3d": 3, "the rest": 7}}, "ground_state": {"method": "r²SCAN+U+rVV10", "program": "our DFT code", "energy_above_hull_meV_per_atom": 23, "magnetic_order": "antiferromagnetic", "kind_of_order_is_decided_in_this_method": false}, "notes_on_the_results": {"notes": ["The remaining notes are on the crystal's structure and ground state.", "The magnetic order is undecided, since the lowest states are too close to rank with confidence.", "The gap depends on the order: in r²SCAN+U+rVV10 and on the same k-points, another state, with a net moment of 3.0 μB per formula unit, has a gap that is 0.19 eV narrower."]}, "run_times": {"this_property": ["Our DFT code, r²SCAN+U+rVV10 single point with density of states, 2 runs (12 atoms, 7×7×7 k-mesh, 15×15×15 k-mesh for the density of states, spin-polarised): 2.8 to 3.1 min each on 16 vCPUs (Intel Xeon).", "Of these, the runs added for the analysis of the shells (methods run: r²SCAN+U+rVV10) used 50 vCPU-minutes.", "Of these, the runs added for the analysis of the band edges (methods run: r²SCAN+U+rVV10) used 45 vCPU-minutes.", "A calculation may also rest on runs that weren't added for it."]}}